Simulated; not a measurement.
{"formula": "V2Br5Cl", "space_group": "P1", "property": "effective masses", "method": {"name": "r²SCAN+U+rVV10 without spin–orbit coupling or phonons, as the bare bands' conductivity masses, averaged over each edge's carriers at 300 K", "program": "The DFT code and BoltzTraP2 26.3.1"}, "notes": ["A carrier's mass is the harmonic mean over directions.", "The distance to the next band is the least at one k-point, among the states within 0.1 eV of the edge.", "The moments are held in their order, which a real crystal may have lost at 300 K. Another order, even of nearly the same energy, can halve or double a heavy mass.", "Values are capped at 50 mₑ. A heavier mass is only rough, and the interpolation's noise can make it far too light.", "These masses can depend strongly on the U, and with the same U two codes differed by a quarter in one of our tests. Real carriers in such a crystal may hop as small polarons, which are left out.", "The remaining notes are on the crystal's structure and ground state.", "In our tests on five chlorides and bromides, the gap in r²SCAN with a U was up to 1.5 eV too narrow.", "r²SCAN+U+rVV10 can choose the wrong magnetic order, or give one to a crystal that really has none.", "With a U, an order of the d orbitals can distort a crystal far more than it really does."], "caution": "Some of these results are doubtful; see the notes after them.", "structure": {"cell": {"a": 6.198, "b": 6.395, "c": 6.448, "alpha": 119.57, "beta": 90.33, "gamma": 90.51}, "sites": [["V", "1a", 0, 0, 0], ["V", "1a", 0.486, 0.0002, 0.0002], ["Br", "1a", 0.2376, 0.318, 0.3132], ["Br", "1a", 0.243, 0.0053, 0.687], ["Br", "1a", 0.7373, 0.3097, 0.9991], ["Br", "1a", 0.7419, 0.9948, 0.306], ["Br", "1a", 0.7495, 0.6891, 0.6941], ["Cl", "1a", 0.2483, 0.7095, 0.9997]], "relaxed_in": "r²SCAN+U+rVV10 (U = 1 eV on V)", "starting_structure": "a calculated one from the Open Quantum Materials Database"}, "values": {"electron_mass_mₑ": 12, "electron_masses_by_direction_mₑ": {"at 5° from [011]": 6.3, "at 5° from [01−1]": 12, "along a": "over 50"}, "electron_density_of_states_mass_mₑ": 9.4, "effective_density_of_conduction_states_at_300_K_per_cm3": 7.2e+20, "distance_to_the_next_conduction_band_of_its_spin_eV": 0.01, "hole_mass_mₑ": 14, "hole_masses_by_direction_mₑ": {"along a": 6.3, "at 18° from the normal to the ab plane": 22, "at 18° from b": "over 50"}, "hole_density_of_states_mass_mₑ": 15, "effective_density_of_valence_states_at_300_K_per_cm3": 1.4e+21, "distance_to_the_next_valence_band_of_its_spin_eV": 0.02}, "ground_state": {"method": "r²SCAN+U+rVV10", "program": "dft", "energy_above_hull_meV_per_atom": 40, "magnetic_order": "antiferromagnetic"}, "notes_on_the_results": {"notes": ["Electrons: 6.34 mₑ at 5° from [011], 11.6 at 5° from [01−1] and 550 along a, with a harmonic mean of 12.2. Their density-of-states mass, with all bands and valleys, is 9.38 mₑ. At the edge's own wavevector, the next band of its spin lies 0.11 eV higher. Among the states within 0.1 eV of the edge, that vertical distance falls to about 0.01 eV.", "Holes: 6.31 mₑ along a, 22.0 at 18° from the normal to the ab plane and 65 at 18° from b, with a harmonic mean of 13.7. Their density-of-states mass, with all bands and valleys, is 14.6 mₑ. At the edge's own wavevector, the next band of its spin lies 0.23 eV lower. Among the states within 0.1 eV of the edge, that vertical distance falls to about 0.02 eV.", "HSE06 puts a band edge in another valley, so the masses may differ from these.", "The gap of these bands, 1.35 eV, is well under HSE06's, 2.56, but HSE06 can overstate the gaps of such compounds, so either may be the nearer.", "The magnetic cell is twice as large as the crystal's primitive cell. That folds the bands, so the next band can be the same one, brought from another wavevector.", "The remaining notes are on the crystal's structure and ground state.", "The crystal's relaxation began in space group Amm2 with 8 atoms in the primitive cell, and didn't keep that symmetry.", "Against the structure on which the magnetic orders were first compared, the lowest one's relaxation shifts atoms by up to 0.07 Å."], "on_the_method": {"known_error": "We have no test on magnets or on bands as narrow as its electrons' and holes', whose masses depend strongly on the functional and the U, and whose real carriers often hop as small polarons."}}, "run_times": {"this_property": ["r²SCAN+U+rVV10 single point with band energies, 4 runs (16 atoms, 108 k-points, spin-polarised): from 25 s (bands at 71 k-points) to 75 s (bands at 320 k-points) on 16 vCPUs (AMD EPYC), summing to 3.8 min.", "BoltzTraP2, band interpolation and Boltzmann transport (16 atoms, 20 bands, 343 irreducible k-points): 6 s on 4 vCPUs (Intel Xeon).", "Together these used 62 vCPU-minutes."]}}